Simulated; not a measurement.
{"formula": "RbNp2Cl8", "space_group": "P-1", "property": "magnetic ground state among collinear orders", "method": {"name": "r²SCAN+rVV10", "program": "dft", "known_error": "On compounds of Ce, Yb and the actinides in our tests, it told rightly whether a magnet has a net moment or is an antiferromagnet in 29 of 41, and gave moments to 30 of 43 that have no magnetic order."}, "notes": ["The moments are spins alone, and a site's is that within a sphere whose radius is about 0.4 of its atom's shortest bond.", "The values with spin–orbit coupling rest on a further run, with no atom moved and the spins started along c. All the others leave it out. A small change in an actinide's spin doesn't show that the coupling matters little.", "The polarisation is averaged over about 0.1 eV.", "A partly filled 5f shell has several states in r²SCAN, and a calculation can end in one that is up to 0.1 eV per atom above the lowest, with another gap and another ranking of the magnetic orders. An order of the 5f electrons can distort a crystal far more here than it really does: in our tests it strained a cubic one by 3.5%.", "The moments on neptunium are the spins alone, without the orbital moment, which opposes the spin and is usually as large or larger. The real moments on neptunium, and their order, may be quite different, or they may vanish.", "r²SCAN+rVV10 can give a metal moments that are too large, or that the real one lacks, and can choose the wrong order."], "caution": "Some of these results are doubtful; see the notes after them.", "values": {"magnetic_order": "ferromagnetic", "kind_of_order_is_decided_in_this_method": false, "net_moment_μB_per_formula_unit": 7.0, "magnetisation_T": 0.29, "site_moments_μB": {"Np": 3.31}, "spin_polarisation_at_fermi_level_percent": 100, "whole_band_gap_of_the_insulating_spin_eV": 3.49, "with_spin_orbit": {"sizes_of_spin_moments_μB": {"Np": 3.16}, "net_spin_moment_μB_per_formula_unit": 6.74}, "without_it_on_the_same_k_points": {"sizes_of_spin_moments_μB": {"Np": 3.31}, "net_spin_moment_μB_per_formula_unit": 7.0}, "list_of_orders_from_another_structure_or_filling": [{"order": "spins opposed in none of the Np–Np pairs at 4.55 Å, half at 4.61 Å and none at 5.37 Å", "energy_meV_per_magnetic_atom": -20}, {"order": "spins opposed in none of the Np–Np pairs at 4.55 Å, half at 4.61 Å and all at 5.37 Å", "energy_meV_per_magnetic_atom": -18.7}, {"order": "spins opposed in all of the Np–Np pairs at 4.55 Å, half at 4.61 Å and none at 5.37 Å", "energy_meV_per_magnetic_atom": -11.5}, {"order": "spins opposed in all of the Np–Np pairs at 4.55 Å, half at 4.61 Å and all at 5.37 Å", "energy_meV_per_magnetic_atom": -5.6}, {"order": "parallel spins", "energy_meV_per_magnetic_atom": 0}]}, "structure": {"cell": {"a": 5.418, "b": 7.353, "c": 7.81, "alpha": 112.3, "beta": 94.59, "gamma": 96.59}, "sites": [["Rb", "1a", 0, 0, 0], ["Np", "2i", 0.491, 0.674, 0.3171], ["Cl", "2i", 0.0053, 0.7083, 0.2305], ["Cl", "2i", 0.2194, 0.3857, 0.409], ["Cl", "2i", 0.3721, 0.9373, 0.6519], ["Cl", "2i", 0.4589, 0.6905, 0.9516]], "relaxed_in": "r²SCAN+rVV10", "starting_structure": "a calculated one from the Open Quantum Materials Database"}, "ground_state": {"method": "r²SCAN+rVV10", "program": "dft", "energy_above_hull_meV_per_atom": 1}, "notes_on_the_results": {"notes": ["By their coarse meshes of k-points, the list's energies can be several meV off.", "The crystal's relaxation began in space group C2/m with 11 atoms in the primitive cell, and didn't keep that symmetry.", "The magnetic order is undecided, since the lowest states are too close to rank with confidence. One of them has opposed spins and no net moment, and the values are for another. The pairs that Cl bridges at over 140° are Np–Cl–Np at 5.42 Å (147°).", "This is the lowest state found from 12 collinear starts. The list's distances and energies, per Np, are from rougher runs with fewer k-points, on the structure to which parallel spins first relaxed. With the two compared states relaxed and with the full k-points, the best other state lies 0.6 meV per Np higher. The list leaves out further states, from −3.6 up.", "Parallel spins gain 41 meV per Np by a distortion that changes the crystal's symmetry, to which an opposed order led, and the comparison allows for that. Much of that gain may come from another filling of the f orbitals, and not from the atoms' moves.", "The list is from before parallel spins gained 41 meV per Np, so its differences hold much of that gain, and aren't couplings of the spins.", "The ground state's Fermi level lies about 0.2 eV above a gap of about 0.3 eV, with 1 electron between them for every 11 atoms, and about 0.2 eV below a gap of about 1.1 eV, with 1 hole between them for every 11 atoms. It is a half-metal, with its gap in the minority spin. r²SCAN puts the filled 5f levels of neptunium too high and the empty ones too low, which can close a gap, and then makes its magnetic order and spin polarisation unreliable. Such salts are usually insulators, so the real crystal may well have a gap."]}}